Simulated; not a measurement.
{"formula": "Ti2NbIn2", "space_group": "C2/m", "property": "plasma frequency and Fermi velocity", "method": {"name": "r²SCAN", "program": "The DFT code and BoltzTraP2 26.3.1", "known_error": "In our tests on 28 metals, its plasma frequencies missed the measured ones by 13% in the median and were mostly too high, most of all in the magnets Fe and FeSn, at 1.7 and 2.6 times the measured."}, "notes": ["BoltzTraP2 interpolated the bands from 4612 irreducible k-points. The sums over the Fermi surface are at 300 K, without spin–orbit coupling, averaged over magnetic domains. The plasma frequency is Drude's, unscreened. All electrons are taken to have one mean free path λ, which isn't calculated. Correlations that make electrons heavier are left out.", "These are the figures of the magnetic order that is given, and can change much with that order."], "caution": "The crystal's structure or ground state is in some doubt; see the notes after the results.", "values": {"plasma_frequency_eV": 2.66, "rms_fermi_velocity_1e5_m_per_s": 2.74, "resistivity_times_mean_free_path_1e-16_ohm_m2": 21.7, "lowest_plasma_frequency_eV": 2.17, "highest_plasma_frequency_eV": 3.18, "resistivity_times_mean_free_path_along_best_axis_1e-16_ohm_m2": 15.4, "resistivity_times_mean_free_path_along_worst_axis_1e-16_ohm_m2": 31.0}, "structure": {"cell": {"a": 10.286, "b": 3.476, "c": 7.233, "beta": 132.55}, "sites": [["Ti", "4i", 0.4025, 0, 0.6309], ["Nb", "2a", 0, 0, 0], ["In", "4i", 0.1927, 0, 0.7818]], "relaxed_in": "r²SCAN", "starting_structure": "a calculated one from the Alexandria database"}, "ground_state": {"method": "r²SCAN", "program": "dft", "energy_above_hull_meV_per_atom": 83, "magnetic_order": "antiferromagnetic"}, "notes_on_the_results": {"notes": ["The plasma frequency is 3.18 eV along b, 2.54 at 4° from the normal to the ab plane and 2.17 at 4° from a, with a root mean square of 2.66. On their own k-mesh, these sums have 0.69 states per eV and atom at the Fermi level.", "The resistivity times λ is 15.4 × 10⁻¹⁶ Ω m² along b, 24.2 at 8° from the normal to the ab plane and 31.0 at 8° from a, with a harmonic mean of 21.7.", "The remaining notes are on the crystal's structure and ground state.", "Only some starts reach its moments, and DFT often gives such a metal moments that the real one lacks, so this one's may not be real.", "In its magnetic order, a distortion strains the crystal by up to 0.4% and shifts atoms by up to 0.01 Å, which is averaged out in the structure that is given."]}, "run_times": {"this_property": ["r²SCAN single point with band energies, 12 runs (10 atoms, 560 k-points, spin-polarised): from 62 s (bands at 580 k-points) to 2.0 min (bands at 221 k-points) on 16 vCPUs, summing to 17 min.", "BoltzTraP2, band interpolation and Boltzmann transport, 3 runs (10 atoms, 14 bands): from 4 s (221 irreducible k-points) to 13 s (1,590 irreducible k-points) on 4 vCPUs (AMD EPYC), summing to 22 s.", "BoltzTraP2, band interpolation and Boltzmann transport (10 atoms, 14 bands, 4,612 irreducible k-points): 71 s on 32 vCPUs (AMD EPYC).", "Together these used 5.2 vCPU-hours."]}}